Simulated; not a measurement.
{"formula": "Mg4Te3S", "space_group": "Pmn2_1", "property": "point defect", "of": {"defect": "interstitial H"}, "method": {"name": "DD-RSH-CAM supercell at one k-point, with the atoms held where r²SCAN+rVV10 left them after a search in PBEsol, and corrected for its size", "program": "VASP 6.6.1, with our DFT code for the band gap and the permittivities, and pydefect 0.10.1 for the correction", "known_error": "Hydrogen's levels were 0.13 eV from measured ones on average in eight semiconductors, though in wide gaps it came out deep where a shallow state is also seen."}, "notes": ["Charges from +1 to −1 were calculated, in a supercell of 48 atoms whose images lie 10.5 Å apart. There, at one mean-value k-point, away from Γ, VASP relaxed eleven defect structures with PBEsol, and then, with r²SCAN+rVV10, the best at each charge that the defect held. A relaxation stops, often at its first step in the second functional, once it is predicted to gain under 4 meV more in the first or 8 meV in the second, and that gain is counted. One that runs out of steps may have up to 50 meV left. The size correction (after Kumagai and Oba) uses a static permittivity of 7.1 to 7.6 by axis.", "VASP then ran DD-RSH-CAM on four of the defect's structures and on the perfect cell, with the atoms held. Those are the states that were stable in r²SCAN or might become so, and the hybrid hasn't tested any other charge. The valence-band top is the perfect cell's highest level, moved by r²SCAN's step from its k-point to the true top, and the gap of 4.0 eV is DD-RSH-CAM's by our DFT code. These values leave out spin–orbit coupling, which narrows the ground state's gap by 0.18 eV. DD-RSH-CAM's share of exact exchange falls from 100% at short range to 21% at long range, which is the inverse of the crystal's electronic permittivity, and is half way between at 0.4 Å.", "Only its likeliest places were calculated, so a lower one may have been missed. Only the nearest neighbours are listed, so longer bonds may be left out.", "The remaining notes are on the crystal's structure and ground state.", "The gap in r²SCAN+rVV10 is typically 20 to 30% too narrow, by our tests.", "With spin–orbit coupling a gap in r²SCAN+rVV10 is usually too narrow, so it needn't be nearer the real one than the gap without."], "caution": "The crystal's structure or ground state is in some doubt; see the notes after the results.", "structure": {"cell": {"a": 8.837, "b": 7.648, "c": 7.172}, "sites": [["Mg", "2a", 0, 0.1335, 0], ["Mg", "2a", 0, 0.8259, 0.4546], ["Mg", "4b", 0.2308, 0.6783, 0.0009], ["Te", "2a", 0, 0.1581, 0.6114], ["Te", "4b", 0.2481, 0.3301, 0.1127], ["S", "2a", 0, 0.8285, 0.1112]], "relaxed_in": "r²SCAN+rVV10", "starting_structure": "a calculated one from the Alexandria database"}, "values": {"host_band_gap_eV": 4.03, "stable_charges": [1, -1], "transition_levels": [{"charges": "+1/-1", "above_valence_band_eV": 1.86, "below_conduction_band_eV": 2.17}]}, "ground_state": {"method": "r²SCAN+rVV10", "program": "our DFT code", "energy_above_hull_meV_per_atom": 28, "magnetic_order": "none"}, "notes_on_the_results": {"notes": ["As the Fermi level rises through the gap, the defect's charge goes from +1 to −1. (+1/−1) lies 1.86 eV above the valence-band top and 2.17 eV below the conduction-band bottom. It takes more than one electron at once (negative U), and there the charge 0 lies 0.57 eV higher.", "Counting from the valence-band top, the study from r²SCAN+rVV10's energies, in HSE06's gap of 3.3 eV, has (+1/−1) at 1.43 eV. That puts (+1/−1) 1.91 eV below HSE06's conduction-band bottom.", "At a charge of +1, it has 1 Te at 1.74 Å. At a charge of −1, it has 3 Mg at 1.99 to 2.04 Å.", "The remaining notes are on the crystal's structure and ground state.", "Learned potentials relaxed some other structures of this formula and put them higher, and DFT didn't calculate them, so one may still be lower."]}, "run_times": {"this_property": ["Our DFT code, r²SCAN DFPT permittivity and Born charges with their ground state (16 atoms, 24 k-points, further k-points of its own for the field's response): 40 s on 16 vCPUs (AMD EPYC).", "Our DFT code, RPA@r²SCAN dielectric matrix at one q-point with its ground state (16 atoms, 2 k-points, 2,022 empty bands, 150 eV screening cutoff): 2.1 min on 16 vCPUs (AMD EPYC).", "Our DFT code, DD-RSH-CAM single point (16 atoms, 3×3×3 k-mesh): 2.4 min on 16 vCPUs (AMD EPYC).", "Our DFT code, DD-RSH-CAM's screened stand-in single point with band energies (16 atoms, 3×3×3 k-mesh, bands at 3 k-points): 4.2 min on 16 vCPUs (AMD EPYC).", "Our DFT code, r²SCAN single point, 2 runs (16 atoms): 15 s (24 k-points) and 38 s (96 k-points) on 4 vCPUs (AMD EPYC).", "Our DFT code, r²SCAN single point with band energies (16 atoms, 24 k-points, bands at 57 k-points): 16 s on 16 vCPUs (AMD EPYC).", "Our DFT code, r²SCAN single point with band energies, 2 runs (16 atoms): 25 s (24 k-points, bands at 11 k-points) and 28 s (54 k-points, bands at 4 k-points) on 4 vCPUs (AMD EPYC).", "Our DFT code, HSE06 single point with band energies (16 atoms, 3×3×3 k-mesh, bands at 3 k-points): 2.4 min on 16 vCPUs (AMD EPYC).", "Our DFT code, r²SCAN DFPT Γ-point phonons, permittivity and Born charges with their ground state (16 atoms, 24 k-points, further k-points of its own for the field's response): 1.7 min on 16 vCPUs (AMD EPYC).", "pydefect, finite-size charge corrections, 20 runs: 2 to 5 s each on 4 vCPUs (AMD EPYC), summing to 53 s.", "Its runs, timed or not, include those on the perfect crystal, and the semilocal search for the defect's structures."]}}